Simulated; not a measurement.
{"formula": "Zr3Al3C", "space_group": "Fd-3m", "property": "relaxed structure and formation energy", "method": {"name": "r²SCAN", "program": "dft", "known_error": "On alloys and other crystals with few anions or none in our tests, it missed measured formation enthalpies by 0.05 eV per atom and volumes by 1.5% on average. Its competing phases and elements may have used one too. Put on one zero, their energies agreed within 0.13 meV per atom in nine of ten, but about one magnetic run in fifty ended in another state."}, "notes": ["A learned potential took the relaxation's first steps, and DFT finished it. No distortion of lower symmetry was looked for, except any that an order of spins or orbitals brings, so the crystal may be unstable against one.", "The hull is built from a list of measured and predicted phases of these elements, in the same method. Most of those were relaxed by a learned potential and then loosely by DFT, which in a few left the potential's cell as it was.", "In our tests the cohesive energies of 22 transition metals missed by 0.4 eV per atom on average, and a compound carries its elements' errors in proportion.", "The states at the Fermi level are averaged over about 0.1 eV.", "A label such as Al1 counts that element's sites, in the structure's order.", "The formation energy is relative to ω-Zr (lower in r²SCAN than its usual form), fcc Al and graphite.", "Our list of phases has no other structure of this formula, so none was compared."], "values": {"formation_energy_eV_per_atom": -0.633, "energy_above_hull_meV_per_atom": 79, "cohesive_energy_eV_per_atom": 5.7, "band_gap_eV": 0.0, "states_at_fermi_level_per_eV_per_atom": 0.76, "unenhanced_sommerfeld_coefficient_mJ_per_K2_per_mol_of_atoms": 1.79, "density_g_per_cm3": 5.12, "volume_Å3_per_atom": 16.99, "magnetic_order": "none", "dimensions_of_bonding": 3, "is_polar": false, "nearest_neighbours_Å": {"Zr–C": 2.31, "Al–Al": 2.69}, "neighbours": {"Zr": "2 C at 2.31 Å (142° apart), 6 Al (2 at 2.91, 2 at 3.21 and 2 at 3.22 Å) and 8 Zr (4 at 3.25 and 4 at 3.30 Å)", "Al1": "6 Al at 2.69 Å and 6 Zr at 3.21 Å [icosahedron]", "Al2": "6 Al (3 at 2.69 and 3 at 2.96 Å) and 6 Zr (3 at 2.91 and 3 at 3.22 Å)", "C": "6 Zr at 2.31 Å [CZr₆ octahedron]"}, "lowest_mixture_of_other_formulas": [{"formula": "ZrAl2", "space_group": "P6_3/mmc", "share_of_atoms": 0.463, "formation_energy_eV_per_atom": -0.607, "structure_is_from": "the Materials Project"}, {"formula": "Zr6C5", "space_group": "C2/m", "share_of_atoms": 0.314, "formation_energy_eV_per_atom": -0.975, "structure_is_from": "Alexandria"}, {"formula": "Zr6Al7", "space_group": "R-3m", "share_of_atoms": 0.223, "formation_energy_eV_per_atom": -0.558, "structure_is_by_analogy": true}], "energy_above_that_mixture_meV_per_atom": 79}, "structure": {"origin_choice": 2, "cell": {"a": 12.393}, "sites": [["Zr", "48f", 0.4398, 0.125, 0.125], ["Al", "16c", 0, 0, 0], ["Al", "32e", 0.2095, 0.2095, 0.2095], ["C", "16d", 0.5, 0.5, 0.5]], "relaxed_in": "r²SCAN", "before_relaxation": {"source": "a calculated one from the Alexandria database", "space_group": "Fd-3m", "origin_choice": 2, "cell": {"a": 12.442}, "sites": [["Zr", "48f", 0.4404, 0.125, 0.125], ["Al", "16c", 0, 0, 0], ["Al", "32e", 0.2095, 0.2095, 0.2095], ["C", "16d", 0.5, 0.5, 0.5]]}}, "notes_on_the_results": {"notes": ["No lower state came from starting with parallel or opposed spins. The first, coarse run had moments, which died in the relaxation."]}, "run_times": {"relaxation_and_ground_state": ["The learned potential PET-MAD, first guess at the structure, which DFT may not use (28 atoms): 15 s on 4 vCPUs (AMD EPYC).", "r²SCAN single point, 6 runs (28 atoms): from 12 s (4×4×4 k-mesh, light settings) to 38 s (4×4×4 k-mesh, spin-polarised, light settings) on 4 vCPUs (AMD EPYC), summing to 2.4 min.", "r²SCAN single point, 6 runs: from 9 s (28 atoms, 6×6×6 k-mesh) to 47 s (56 atoms, 32 k-points, spin-polarised, light settings) on 16 vCPUs (AMD EPYC), summing to 2.4 min.", "r²SCAN relaxation, 2 runs (28 atoms, 5×5×5 k-mesh, spin-polarised, 6 steps): 42 to 44 s each on 16 vCPUs (AMD EPYC).", "r²SCAN single point with band energies (28 atoms, 5×5×5 k-mesh, bands at 32 k-points): 17 s on 16 vCPUs (AMD EPYC).", "Together these used 76 vCPU-minutes."]}}